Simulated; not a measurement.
{"material": "monolayer α-In₂Se₃ (octahedral In down) on Zr(0001)", "family": "contacts to monolayer semiconductors", "design": {"channel": "octa-down-In2Se3", "contact": "Zr", "face": null}, "system": "monolayer α-In₂Se₃ (octahedral In down) on Zr(0001)", "channel": "α-In₂Se₃ (octahedral In down)", "contact": "Zr", "contact_structure": "hcp", "contact_face": "(0001)", "method": "One unstrained sheet on a slab of the contact, relaxed in r²SCAN+rVV10 by our DFT code, with 0.1 eV of Gaussian smearing, from a structure that the learned potential PET-MAD had chosen and relaxed. The free sheet's HSE06 band edges, with spin–orbit shifts from r²SCAN in VASP, are placed by the electrostatic potential at the sheet's innermost atoms. The values are the cells' weighted mean.", "check_against_measurements": {"summary": "Against published spectra of 18 monolayers on clean conductors (such as those of Bruix et al.), hole barriers were 0.20 eV off (root mean square, and 0.64 at worst), and the change from one channel to another 0.13 eV off, while three monolayer transistors' electron barriers (Xing et al. and Liu et al.) were 0.16 to 0.63 eV under the calculated ones. The change from one contact to another is much less sure: in those spectra it was 0.23 eV off, no better than predicting no change (0.20), and in devices, mostly of thicker flakes that were calculated as one sheet, it was 0.34 eV off against 0.42, a gain that rests on one laboratory's series, with only 5 of 14 large calculated changes measured at half their size or more. One more measured contact gave no result, as its relaxation didn't settle. A later comparison, with one spectrum each of MoSSe, WSSe, PtTe₂, phosphorene, arsenene and PbI₂ (such as that of Sakano et al.), was worse: their hole barriers were 0.38 eV off (0.73 for phosphorene), and a change of channel 0.41 eV, against 0.73 for predicting none. Beyond those, only the dichalcogenides of Mo and W, PtSe₂, InSe and GaSe were compared. The other properties, the metallic compounds and most of the other contacts weren't.", "properties": {"electron barrier": {"bar": "missed, with an error of 0.23 eV in a change of contact in spectra, against 0.20 for predicting no change, though it met the bar in devices and, over all the spectra, for a change of channel", "least_change_taken_as_resolved": "0.45 eV"}, "hole barrier": {"bar": "missed, with an error of 0.23 eV in a change of contact in spectra, against 0.20 for predicting no change, though it met the bar in devices and, over all the spectra, for a change of channel", "least_change_taken_as_resolved": "0.45 eV"}}, "failed": {"a barrier's change between two contacts, against spectra": "an error in a change of 0.23 eV, against a bar of 0.40 and 0.20 for predicting no change, though it beat that against devices"}}, "limits": "This is an ideal, clean and static contact to an undoped sheet, unlike a metal that is evaporated straight onto one. The free sheet's edges are moved rigidly, which leaves out the contact's screening of the gap and the mixing of their states. Barriers read from transistors can be far lower. Only pure Fe, Co and Ni have spin, and no charge density wave is looked for, though a contact's free top layer can relax into one. The sheet can shift one thin slab's work function by up to about 0.3 eV.", "notes": ["its edges are moved with the potential at its middle, so once carriers enter a band that lies on one side, the barriers can be off by about 0.3 eV"], "caution": "Some of these results are doubtful; see the notes after them.", "definitions": "The electron barrier is the sheet's conduction edge less the Fermi level, and the hole barrier the Fermi level less its valence edge. The spacing is between the two facing planes of atoms. The work of separation parts the two without letting either relax.", "free_sheet": {"structure": "α", "lattice_A": [4.028, 4.028], "ionisation_energy_eV": 6.893, "electron_affinity_eV": 5.355}, "values": {"electron_barrier_eV": 0.651, "hole_barrier_eV": 0.887, "work_function_of_slab_underside_eV": 4.364, "vacuum_level_change_on_adding_sheet_eV": 0.471, "rigid_work_of_separation_J_per_m2": 6.028, "spacing_between_outer_planes_A": 1.922}, "cells": [{"contact_thickness": "4 planes", "contact_strains": [-0.01, -0.01], "area_A2": 168.6, "weight": 0.5, "values": {"electron_barrier_eV": 0.635, "hole_barrier_eV": 0.903, "work_function_of_slab_underside_eV": 4.353, "vacuum_level_change_on_adding_sheet_eV": 0.467, "rigid_work_of_separation_J_per_m2": 6.04, "spacing_between_outer_planes_A": 1.919}, "largest_force_eV_per_A": 0.016, "structure_from_learned_potential": {"cell_A": [[0.0, 13.953, 0.0], [-12.083, -6.976, 0.0], [0.0, 0.0, 31.882]], "symbols": ["Se", "In", "Se", "In", "Se", "Se", "In", "Se", "In", "Se", "Se", "In", "Se", "In", "Se", "Se", "In", "Se", "In", "Se", "Se", "In", "Se", "In", "Se", "Se", "In", "Se", "In", "Se", "Se", "In", "Se", "In", "Se", "Se", "In", "Se", "In", "Se", "Se", "In", "Se", "In", "Se", "Se", "In", "Se", "In", "Se", "Se", "In", "Se", "In", "Se", "Se", "In", "Se", "In", "Se", "Zr", "Zr", "Zr", "Zr", "Zr", "Zr", "Zr", "Zr", "Zr", "Zr", "Zr", "Zr", "Zr", "Zr", "Zr", "Zr", "Zr", "Zr", "Zr", "Zr", "Zr", "Zr", "Zr", "Zr", "Zr", "Zr", "Zr", "Zr", "Zr", "Zr", "Zr", "Zr", "Zr", "Zr", "Zr", "Zr", "Zr", "Zr", "Zr", "Zr", "Zr", "Zr", "Zr", "Zr", "Zr", "Zr", "Zr", "Zr", "Zr", "Zr", "Zr", "Zr", "Zr", "Zr", "Zr", "Zr", "Zr", "Zr", "Zr", "Zr", "Zr", "Zr", "Zr", "Zr", "Zr", "Zr", "Zr", "Zr", "Zr", "Zr", "Zr", "Zr", "Zr", "Zr", "Zr", "Zr"], "positions_A": [[-12.303, 5.526, 24.828], [-12.231, 7.895, 23.669], [-12.195, 7.838, 21.137], [-10.299, 6.613, 19.4], [-12.168, 5.282, 16.564], [-8.174, 5.692, 24.8], [-8.226, 7.895, 23.337], [-8.208, 7.946, 20.8], [-6.213, 6.619, 19.276], [-8.422, 5.666, 16.573], [-10.145, 9.111, 24.692], [-10.27, 11.405, 23.379], [-10.261, 11.405, 20.844], [-8.422, 10.216, 19.045], [-10.606, 8.471, 16.552], [-12.133, 12.548, 24.867], [-12.188, 14.877, 23.628], [-12.158, 14.878, 21.094], [-10.269, 13.792, 19.268], [-11.459, 12.017, 16.626], [-6.168, 9.174, 24.365], [-6.167, 11.401, 22.926], [-6.151, 11.372, 20.392], [-4.011, 9.986, 19.049], [-6.518, 9.207, 16.586], [-8.095, 12.523, 24.353], [-8.185, 14.936, 23.3], [-8.099, 14.867, 20.763], [-6.005, 13.906, 19.04], [-7.852, 12.747, 16.599], [-10.099, 15.988, 24.794], [-10.199, 18.378, 23.694], [-10.174, 18.344, 21.164], [-8.216, 17.339, 19.358], [-9.947, 16.172, 16.56], [-2.189, 9.096, 24.674], [-2.1, 11.38, 23.339], [-2.154, 11.316, 20.802], [0.04, 10.173, 19.384], [-1.412, 8.944, 16.556], [-4.238, 12.512, 24.369], [-4.109, 14.945, 23.374], [-4.064, 14.921, 20.84], [-1.976, 13.714, 19.292], [-4.117, 12.17, 16.604], [-6.17, 15.996, 24.651], [-6.174, 18.404, 23.61], [-6.186, 18.376, 21.076], [-4.096, 17.394, 19.425], [-6.424, 16.667, 16.557], [-2.201, 15.991, 24.882], [-2.14, 18.371, 23.76], [-2.12, 18.348, 21.226], [-0.302, 17.085, 19.446], [-2.9, 15.636, 16.625], [-4.186, 19.612, 24.853], [-4.125, 21.803, 23.373], [-4.125, 21.748, 20.841], [-1.959, 20.536, 19.424], [-4.154, 20.377, 16.609], [-10.772, -3.758, 14.644], [-7.69, -3.418, 14.689], [-9.665, -0.973, 14.732], [-11.594, 1.491, 14.663], [-6.106, -0.8, 14.707], [-8.16, 1.764, 14.694], [-10.167, 4.397, 14.85], [-3.0, -0.329, 14.733], [-4.829, 2.04, 14.649], [-6.924, 4.631, 14.688], [-8.873, 7.46, 14.709], [0.102, 0.107, 14.673], [-1.688, 2.671, 14.592], [-3.788, 4.911, 14.566], [-5.763, 7.548, 14.706], [-0.8, 5.626, 14.574], [-2.809, 7.936, 14.652], [-4.63, 10.466, 14.706], [-1.38, 10.953, 14.7], [-11.024, -2.203, 12.096], [-7.844, -1.836, 12.096], [-9.752, 0.734, 12.096], [-11.66, 3.305, 12.096], [-6.572, 1.102, 12.096], [-8.48, 3.672, 12.096], [-10.388, 6.242, 12.096], [-3.392, 1.469, 12.096], [-5.3, 4.039, 12.096], [-7.208, 6.609, 12.096], [-9.116, -4.773, 12.096], [-0.212, 1.836, 12.096], [-2.12, 4.406, 12.096], [-4.028, 6.976, 12.096], [-5.936, 9.547, 12.096], [-0.848, 7.344, 12.096], [-2.756, 9.914, 12.096], [-4.664, -1.469, 12.096], [-1.484, 12.851, 12.096], [-10.812, -4.039, 9.445], [-7.632, -3.672, 9.445], [-9.54, -1.102, 9.445], [-11.448, 1.469, 9.445], [-6.36, -0.734, 9.445], [-8.268, 1.836, 9.445], [-10.176, 4.406, 9.445], [-3.18, -0.367, 9.445], [-5.088, 2.203, 9.445], [-6.996, 4.773, 9.445], [-8.904, 7.344, 9.445], [0.0, 0.0, 9.445], [-1.908, 2.57, 9.445], [-3.816, 5.14, 9.445], [-5.724, 7.711, 9.445], [-0.636, 5.508, 9.445], [-2.544, 8.078, 9.445], [-4.452, 10.648, 9.445], [-1.272, 11.015, 9.445], [-11.024, -2.203, 7.0], [-7.844, -1.836, 7.0], [-9.752, 0.734, 7.0], [-11.66, 3.305, 7.0], [-6.572, 1.102, 7.0], [-8.48, 3.672, 7.0], [-10.388, 6.242, 7.0], [-3.392, 1.469, 7.0], [-5.3, 4.039, 7.0], [-7.208, 6.609, 7.0], [-9.116, -4.773, 7.0], [-0.212, 1.836, 7.0], [-2.12, 4.406, 7.0], [-4.028, 6.976, 7.0], [-5.936, 9.547, 7.0], [-0.848, 7.344, 7.0], [-2.756, 9.914, 7.0], [-4.664, -1.469, 7.0], [-1.484, 12.851, 7.0]]}, "structure_after_dft": {"cell_A": [[0.0, 13.953, 0.0], [-12.083, -6.976, 0.0], [0.0, 0.0, 31.882]], "symbols": ["Se", "In", "Se", "In", "Se", "Se", "In", "Se", "In", "Se", "Se", "In", "Se", "In", "Se", "Se", "In", "Se", "In", "Se", "Se", "In", "Se", "In", "Se", "Se", "In", "Se", "In", "Se", "Se", "In", "Se", "In", "Se", "Se", "In", "Se", "In", "Se", "Se", "In", "Se", "In", "Se", "Se", "In", "Se", "In", "Se", "Se", "In", "Se", "In", "Se", "Se", "In", "Se", "In", "Se", "Zr", "Zr", "Zr", "Zr", "Zr", "Zr", "Zr", "Zr", "Zr", "Zr", "Zr", "Zr", "Zr", "Zr", "Zr", "Zr", "Zr", "Zr", "Zr", "Zr", "Zr", "Zr", "Zr", "Zr", "Zr", "Zr", "Zr", "Zr", "Zr", "Zr", "Zr", "Zr", "Zr", "Zr", "Zr", "Zr", "Zr", "Zr", "Zr", "Zr", "Zr", "Zr", "Zr", "Zr", "Zr", "Zr", "Zr", "Zr", "Zr", "Zr", "Zr", "Zr", "Zr", "Zr", "Zr", "Zr", "Zr", "Zr", "Zr", "Zr", "Zr", "Zr", "Zr", "Zr", "Zr", "Zr", "Zr", "Zr", "Zr", "Zr", "Zr", "Zr", "Zr", "Zr", "Zr", "Zr"], "positions_A": [[-12.282, 5.508, 24.742], [-12.22, 7.897, 23.626], [-12.189, 7.872, 21.106], [-10.31, 6.67, 19.37], [-12.117, 5.271, 16.58], [-8.186, 5.677, 24.738], [-8.215, 7.898, 23.306], [-8.201, 7.952, 20.773], [-6.181, 6.61, 19.291], [-8.459, 5.653, 16.581], [-10.136, 9.087, 24.682], [-10.259, 11.392, 23.4], [-10.321, 11.418, 20.875], [-8.441, 10.291, 19.108], [-10.634, 8.45, 16.574], [-12.121, 12.544, 24.886], [-12.189, 14.859, 23.625], [-12.18, 14.892, 21.106], [-10.288, 13.797, 19.29], [-11.397, 12.018, 16.596], [-6.167, 9.144, 24.391], [-6.158, 11.387, 22.995], [-6.155, 11.384, 20.461], [-4.064, 9.952, 19.109], [-6.496, 9.192, 16.558], [-8.098, 12.518, 24.387], [-8.155, 14.913, 23.298], [-8.108, 14.872, 20.766], [-5.959, 13.909, 19.105], [-7.873, 12.778, 16.556], [-10.087, 15.999, 24.738], [-10.187, 18.364, 23.591], [-10.183, 18.361, 21.064], [-8.163, 17.34, 19.366], [-9.956, 16.248, 16.581], [-2.177, 9.093, 24.683], [-2.108, 11.352, 23.306], [-2.159, 11.331, 20.773], [0.004, 10.144, 19.371], [-1.369, 8.966, 16.574], [-4.211, 12.503, 24.388], [-4.103, 14.936, 23.395], [-4.043, 14.976, 20.871], [-1.998, 13.752, 19.292], [-4.083, 12.18, 16.558], [-6.163, 15.982, 24.673], [-6.15, 18.382, 23.617], [-6.181, 18.369, 21.097], [-4.073, 17.451, 19.417], [-6.446, 16.732, 16.575], [-2.176, 15.972, 24.885], [-2.131, 18.364, 23.789], [-2.128, 18.361, 21.275], [-0.364, 17.128, 19.422], [-2.975, 15.609, 16.598], [-4.181, 19.596, 24.884], [-4.113, 21.788, 23.402], [-4.101, 21.715, 20.878], [-1.943, 20.505, 19.423], [-4.08, 20.474, 16.597], [-10.809, -3.794, 14.645], [-7.69, -3.42, 14.675], [-9.667, -1.01, 14.629], [-11.573, 1.513, 14.668], [-6.114, -0.81, 14.675], [-8.175, 1.756, 14.718], [-10.176, 4.406, 14.814], [-3.038, -0.305, 14.632], [-4.878, 2.078, 14.645], [-6.972, 4.644, 14.669], [-8.882, 7.464, 14.718], [0.1, 0.085, 14.668], [-1.75, 2.628, 14.561], [-3.844, 4.975, 14.559], [-5.741, 7.557, 14.629], [-0.766, 5.615, 14.558], [-2.759, 7.957, 14.646], [-4.641, 10.474, 14.676], [-1.388, 10.974, 14.717], [-11.024, -2.203, 12.104], [-7.844, -1.836, 12.104], [-9.752, 0.734, 12.104], [-11.66, 3.305, 12.104], [-6.572, 1.102, 12.104], [-8.48, 3.672, 12.104], [-10.388, 6.242, 12.104], [-3.392, 1.469, 12.104], [-5.3, 4.039, 12.104], [-7.208, 6.609, 12.104], [-9.116, -4.773, 12.104], [-0.212, 1.836, 12.104], [-2.12, 4.406, 12.104], [-4.028, 6.976, 12.104], [-5.936, 9.547, 12.104], [-0.848, 7.344, 12.104], [-2.756, 9.914, 12.104], [-4.664, -1.469, 12.104], [-1.484, 12.851, 12.104], [-10.812, -4.039, 9.441], [-7.632, -3.672, 9.441], [-9.54, -1.102, 9.441], [-11.448, 1.469, 9.441], [-6.36, -0.734, 9.441], [-8.268, 1.836, 9.441], [-10.176, 4.406, 9.441], [-3.18, -0.367, 9.441], [-5.088, 2.203, 9.441], [-6.996, 4.773, 9.441], [-8.904, 7.344, 9.441], [0.0, 0.0, 9.441], [-1.908, 2.57, 9.441], [-3.816, 5.14, 9.441], [-5.724, 7.711, 9.441], [-0.636, 5.508, 9.441], [-2.544, 8.078, 9.441], [-4.452, 10.648, 9.441], [-1.272, 11.015, 9.441], [-11.024, -2.203, 7.0], [-7.844, -1.836, 7.0], [-9.752, 0.734, 7.0], [-11.66, 3.305, 7.0], [-6.572, 1.102, 7.0], [-8.48, 3.672, 7.0], [-10.388, 6.242, 7.0], [-3.392, 1.469, 7.0], [-5.3, 4.039, 7.0], [-7.208, 6.609, 7.0], [-9.116, -4.773, 7.0], [-0.212, 1.836, 7.0], [-2.12, 4.406, 7.0], [-4.028, 6.976, 7.0], [-5.936, 9.547, 7.0], [-0.848, 7.344, 7.0], [-2.756, 9.914, 7.0], [-4.664, -1.469, 7.0], [-1.484, 12.851, 7.0]]}}, {"contact_thickness": "5 planes", "contact_strains": [-0.01, -0.01], "area_A2": 168.6, "weight": 0.5, "values": {"electron_barrier_eV": 0.667, "hole_barrier_eV": 0.871, "work_function_of_slab_underside_eV": 4.376, "vacuum_level_change_on_adding_sheet_eV": 0.475, "rigid_work_of_separation_J_per_m2": 6.016, "spacing_between_outer_planes_A": 1.925}, "largest_force_eV_per_A": 0.034, "structure_from_learned_potential": {"cell_A": [[0.0, 13.953, 0.0], [-12.083, -6.976, 0.0], [0.0, 0.0, 34.492]], "symbols": ["Se", "In", "Se", "In", "Se", "Se", "In", "Se", "In", "Se", "Se", "In", "Se", "In", "Se", "Se", "In", "Se", "In", "Se", "Se", "In", "Se", "In", "Se", "Se", "In", "Se", "In", "Se", "Se", "In", "Se", "In", "Se", "Se", "In", "Se", "In", "Se", "Se", "In", "Se", "In", "Se", "Se", "In", "Se", "In", "Se", "Se", "In", "Se", "In", "Se", "Se", "In", "Se", "In", "Se", "Zr", "Zr", "Zr", "Zr", "Zr", "Zr", "Zr", "Zr", "Zr", "Zr", "Zr", "Zr", "Zr", "Zr", "Zr", "Zr", "Zr", "Zr", "Zr", "Zr", "Zr", "Zr", "Zr", "Zr", "Zr", "Zr", "Zr", "Zr", "Zr", "Zr", "Zr", "Zr", "Zr", "Zr", "Zr", "Zr", "Zr", "Zr", "Zr", "Zr", "Zr", "Zr", "Zr", "Zr", "Zr", "Zr", "Zr", "Zr", "Zr", "Zr", "Zr", "Zr", "Zr", "Zr", "Zr", "Zr", "Zr", "Zr", "Zr", "Zr", "Zr", "Zr", "Zr", "Zr", "Zr", "Zr", "Zr", "Zr", "Zr", "Zr", "Zr", "Zr", "Zr", "Zr", "Zr", "Zr", "Zr", "Zr", "Zr", "Zr", "Zr", "Zr", "Zr", "Zr", "Zr", "Zr", "Zr", "Zr", "Zr", "Zr", "Zr", "Zr", "Zr", "Zr", "Zr"], "positions_A": [[-12.316, 5.521, 27.434], [-12.244, 7.895, 26.286], [-12.2, 7.841, 23.754], [-10.306, 6.622, 22.013], [-12.172, 5.278, 19.172], [-8.188, 5.686, 27.409], [-8.241, 7.896, 25.957], [-8.216, 7.948, 23.419], [-6.223, 6.631, 21.889], [-8.43, 5.659, 19.187], [-10.159, 9.113, 27.31], [-10.284, 11.402, 25.988], [-10.27, 11.405, 23.454], [-8.431, 10.213, 21.655], [-10.612, 8.468, 19.161], [-12.148, 12.549, 27.472], [-12.202, 14.874, 26.227], [-12.165, 14.88, 23.693], [-10.277, 13.788, 21.87], [-11.464, 12.013, 19.236], [-6.18, 9.174, 26.982], [-6.181, 11.397, 25.537], [-6.16, 11.372, 23.003], [-4.021, 9.986, 21.657], [-6.533, 9.203, 19.192], [-8.11, 12.524, 26.959], [-8.199, 14.934, 25.897], [-8.106, 14.868, 23.362], [-6.008, 13.902, 21.645], [-7.857, 12.741, 19.208], [-10.112, 15.986, 27.392], [-10.212, 18.378, 26.294], [-10.179, 18.344, 23.764], [-8.22, 17.34, 21.957], [-9.952, 16.17, 19.171], [-2.199, 9.096, 27.278], [-2.112, 11.379, 25.939], [-2.159, 11.321, 23.402], [0.034, 10.175, 21.984], [-1.417, 8.94, 19.166], [-4.248, 12.512, 26.973], [-4.12, 14.944, 25.976], [-4.069, 14.924, 23.443], [-1.974, 13.722, 21.899], [-4.123, 12.171, 19.216], [-6.184, 15.995, 27.25], [-6.188, 18.403, 26.211], [-6.194, 18.379, 23.677], [-4.102, 17.398, 22.027], [-6.43, 16.656, 19.168], [-2.217, 15.99, 27.492], [-2.155, 18.37, 26.366], [-2.129, 18.35, 23.833], [-0.309, 17.085, 22.057], [-2.903, 15.637, 19.236], [-4.201, 19.609, 27.461], [-4.14, 21.801, 25.985], [-4.132, 21.752, 23.453], [-1.972, 20.537, 22.03], [-4.179, 20.372, 19.214], [-10.771, -3.759, 17.254], [-7.691, -3.415, 17.293], [-9.67, -0.971, 17.342], [-11.599, 1.49, 17.274], [-6.111, -0.797, 17.316], [-8.165, 1.765, 17.301], [-10.168, 4.396, 17.459], [-3.002, -0.329, 17.345], [-4.828, 2.043, 17.257], [-6.922, 4.632, 17.305], [-8.872, 7.46, 17.323], [0.1, 0.105, 17.282], [-1.685, 2.669, 17.204], [-3.784, 4.911, 17.173], [-5.765, 7.556, 17.308], [-0.799, 5.624, 17.181], [-2.812, 7.932, 17.263], [-4.63, 10.468, 17.316], [-1.382, 10.95, 17.306], [-11.024, -2.203, 14.706], [-7.844, -1.836, 14.706], [-9.752, 0.734, 14.706], [-11.66, 3.305, 14.706], [-6.572, 1.102, 14.706], [-8.48, 3.672, 14.706], [-10.388, 6.242, 14.706], [-3.392, 1.469, 14.706], [-5.3, 4.039, 14.706], [-7.208, 6.609, 14.706], [-9.116, -4.773, 14.706], [-0.212, 1.836, 14.706], [-2.12, 4.406, 14.706], [-4.028, 6.976, 14.706], [-5.936, 9.547, 14.706], [-0.848, 7.344, 14.706], [-2.756, 9.914, 14.706], [-4.664, -1.469, 14.706], [-1.484, 12.851, 14.706], [-10.812, -4.039, 12.086], [-7.632, -3.672, 12.086], [-9.54, -1.102, 12.086], [-11.448, 1.469, 12.086], [-6.36, -0.734, 12.086], [-8.268, 1.836, 12.086], [-10.176, 4.406, 12.086], [-3.18, -0.367, 12.086], [-5.088, 2.203, 12.086], [-6.996, 4.773, 12.086], [-8.904, 7.344, 12.086], [0.0, 0.0, 12.086], [-1.908, 2.57, 12.086], [-3.816, 5.14, 12.086], [-5.724, 7.711, 12.086], [-0.636, 5.508, 12.086], [-2.544, 8.078, 12.086], [-4.452, 10.648, 12.086], [-1.272, 11.015, 12.086], [-11.024, -2.203, 9.448], [-7.844, -1.836, 9.448], [-9.752, 0.734, 9.448], [-11.66, 3.305, 9.448], [-6.572, 1.102, 9.448], [-8.48, 3.672, 9.448], [-10.388, 6.242, 9.448], [-3.392, 1.469, 9.448], [-5.3, 4.039, 9.448], [-7.208, 6.609, 9.448], [-9.116, -4.773, 9.448], [-0.212, 1.836, 9.448], [-2.12, 4.406, 9.448], [-4.028, 6.976, 9.448], [-5.936, 9.547, 9.448], [-0.848, 7.344, 9.448], [-2.756, 9.914, 9.448], [-4.664, -1.469, 9.448], [-1.484, 12.851, 9.448], [-10.812, -4.039, 7.0], [-7.632, -3.672, 7.0], [-9.54, -1.102, 7.0], [-11.448, 1.469, 7.0], [-6.36, -0.734, 7.0], [-8.268, 1.836, 7.0], [-10.176, 4.406, 7.0], [-3.18, -0.367, 7.0], [-5.088, 2.203, 7.0], [-6.996, 4.773, 7.0], [-8.904, 7.344, 7.0], [0.0, 0.0, 7.0], [-1.908, 2.57, 7.0], [-3.816, 5.14, 7.0], [-5.724, 7.711, 7.0], [-0.636, 5.508, 7.0], [-2.544, 8.078, 7.0], [-4.452, 10.648, 7.0], [-1.272, 11.015, 7.0]]}, "structure_after_dft": {"cell_A": [[0.0, 13.953, 0.0], [-12.083, -6.976, 0.0], [0.0, 0.0, 34.492]], "symbols": ["Se", "In", "Se", "In", "Se", "Se", "In", "Se", "In", "Se", "Se", "In", "Se", "In", "Se", "Se", "In", "Se", "In", "Se", "Se", "In", "Se", "In", "Se", "Se", "In", "Se", "In", "Se", "Se", "In", "Se", "In", "Se", "Se", "In", "Se", "In", "Se", "Se", "In", "Se", "In", "Se", "Se", "In", "Se", "In", "Se", "Se", "In", "Se", "In", "Se", "Se", "In", "Se", "In", "Se", "Zr", "Zr", "Zr", "Zr", "Zr", "Zr", "Zr", "Zr", "Zr", "Zr", "Zr", "Zr", "Zr", "Zr", "Zr", "Zr", "Zr", "Zr", "Zr", "Zr", "Zr", "Zr", "Zr", "Zr", "Zr", "Zr", "Zr", "Zr", "Zr", "Zr", "Zr", "Zr", "Zr", "Zr", "Zr", "Zr", "Zr", "Zr", "Zr", "Zr", "Zr", "Zr", "Zr", "Zr", "Zr", "Zr", "Zr", "Zr", "Zr", "Zr", "Zr", "Zr", "Zr", "Zr", "Zr", "Zr", "Zr", "Zr", "Zr", "Zr", "Zr", "Zr", "Zr", "Zr", "Zr", "Zr", "Zr", "Zr", "Zr", "Zr", "Zr", "Zr", "Zr", "Zr", "Zr", "Zr", "Zr", "Zr", "Zr", "Zr", "Zr", "Zr", "Zr", "Zr", "Zr", "Zr", "Zr", "Zr", "Zr", "Zr", "Zr", "Zr", "Zr", "Zr", "Zr"], "positions_A": [[-12.291, 5.506, 27.345], [-12.227, 7.898, 26.235], [-12.195, 7.871, 23.716], [-10.321, 6.67, 21.975], [-12.116, 5.266, 19.182], [-8.195, 5.679, 27.342], [-8.223, 7.898, 25.905], [-8.208, 7.949, 23.372], [-6.184, 6.609, 21.891], [-8.468, 5.652, 19.183], [-10.141, 9.089, 27.285], [-10.268, 11.392, 25.999], [-10.327, 11.416, 23.475], [-8.453, 10.285, 21.7], [-10.642, 8.441, 19.168], [-12.128, 12.542, 27.491], [-12.197, 14.86, 26.234], [-12.184, 14.893, 23.714], [-10.299, 13.796, 21.89], [-11.391, 11.999, 19.196], [-6.175, 9.149, 26.983], [-6.166, 11.387, 25.578], [-6.161, 11.384, 23.044], [-4.061, 9.95, 21.701], [-6.497, 9.192, 19.159], [-8.102, 12.518, 26.977], [-8.163, 14.914, 25.893], [-8.116, 14.874, 23.36], [-5.966, 13.916, 21.696], [-7.873, 12.77, 19.158], [-10.091, 15.999, 27.342], [-10.194, 18.364, 26.196], [-10.188, 18.361, 23.668], [-8.168, 17.347, 21.967], [-9.954, 16.255, 19.184], [-2.187, 9.096, 27.284], [-2.114, 11.352, 25.902], [-2.162, 11.333, 23.37], [0.003, 10.14, 21.976], [-1.36, 8.968, 19.169], [-4.221, 12.502, 26.978], [-4.11, 14.937, 25.991], [-4.05, 14.978, 23.466], [-1.999, 13.757, 21.891], [-4.095, 12.185, 19.161], [-6.171, 15.98, 27.27], [-6.158, 18.383, 26.222], [-6.188, 18.371, 23.702], [-4.082, 17.458, 22.021], [-6.453, 16.742, 19.169], [-2.187, 15.972, 27.488], [-2.139, 18.364, 26.394], [-2.134, 18.361, 23.879], [-0.371, 17.123, 22.029], [-3.002, 15.618, 19.202], [-4.188, 19.599, 27.487], [-4.12, 21.788, 26.001], [-4.105, 21.715, 23.477], [-1.943, 20.506, 22.029], [-4.064, 20.493, 19.201], [-10.813, -3.808, 17.234], [-7.682, -3.441, 17.256], [-9.66, -1.024, 17.228], [-11.563, 1.507, 17.27], [-6.136, -0.806, 17.255], [-8.182, 1.759, 17.315], [-10.177, 4.406, 17.408], [-3.052, -0.304, 17.234], [-4.889, 2.088, 17.233], [-6.975, 4.656, 17.268], [-8.88, 7.459, 17.315], [0.09, 0.078, 17.266], [-1.764, 2.618, 17.165], [-3.845, 4.99, 17.163], [-5.732, 7.57, 17.227], [-0.752, 5.605, 17.156], [-2.744, 7.96, 17.234], [-4.627, 10.491, 17.256], [-1.383, 10.978, 17.312], [-11.024, -2.203, 14.708], [-7.844, -1.836, 14.708], [-9.752, 0.734, 14.708], [-11.66, 3.305, 14.708], [-6.572, 1.102, 14.708], [-8.48, 3.672, 14.708], [-10.388, 6.242, 14.708], [-3.392, 1.469, 14.708], [-5.3, 4.039, 14.708], [-7.208, 6.609, 14.708], [-9.116, -4.773, 14.708], [-0.212, 1.836, 14.708], [-2.12, 4.406, 14.708], [-4.028, 6.976, 14.708], [-5.936, 9.547, 14.708], [-0.848, 7.344, 14.708], [-2.756, 9.914, 14.708], [-4.664, -1.469, 14.708], [-1.484, 12.851, 14.708], [-10.812, -4.039, 12.101], [-7.632, -3.672, 12.101], [-9.54, -1.102, 12.101], [-11.448, 1.469, 12.101], [-6.36, -0.734, 12.101], [-8.268, 1.836, 12.101], [-10.176, 4.406, 12.101], [-3.18, -0.367, 12.101], [-5.088, 2.203, 12.101], [-6.996, 4.773, 12.101], [-8.904, 7.344, 12.101], [0.0, 0.0, 12.101], [-1.908, 2.57, 12.101], [-3.816, 5.14, 12.101], [-5.724, 7.711, 12.101], [-0.636, 5.508, 12.101], [-2.544, 8.078, 12.101], [-4.452, 10.648, 12.101], [-1.272, 11.015, 12.101], [-11.024, -2.203, 9.456], [-7.844, -1.836, 9.456], [-9.752, 0.734, 9.456], [-11.66, 3.305, 9.456], [-6.572, 1.102, 9.456], [-8.48, 3.672, 9.456], [-10.388, 6.242, 9.456], [-3.392, 1.469, 9.456], [-5.3, 4.039, 9.456], [-7.208, 6.609, 9.456], [-9.116, -4.773, 9.456], [-0.212, 1.836, 9.456], [-2.12, 4.406, 9.456], [-4.028, 6.976, 9.456], [-5.936, 9.547, 9.456], [-0.848, 7.344, 9.456], [-2.756, 9.914, 9.456], [-4.664, -1.469, 9.456], [-1.484, 12.851, 9.456], [-10.812, -4.039, 7.022], [-7.632, -3.672, 7.022], [-9.54, -1.102, 7.022], [-11.448, 1.469, 7.022], [-6.36, -0.734, 7.022], [-8.268, 1.836, 7.022], [-10.176, 4.406, 7.022], [-3.18, -0.367, 7.022], [-5.088, 2.203, 7.022], [-6.996, 4.773, 7.022], [-8.904, 7.344, 7.022], [0.0, 0.0, 7.022], [-1.908, 2.57, 7.022], [-3.816, 5.14, 7.022], [-5.724, 7.711, 7.022], [-0.636, 5.508, 7.022], [-2.544, 8.078, 7.022], [-4.452, 10.648, 7.022], [-1.272, 11.015, 7.022]]}}], "notes_on_the_results": {"notes": ["the sheet is polar, so its ionisation energy and affinity are those of the side that faces the contact; on the free sheet's far side the vacuum level differs from that side's by −1.36 eV, in r²SCAN", "a bond in the sheet has changed by over 10%, so the barriers only say where the free sheet's edges would lie"]}, "run_times": ["starting structure from the learned potential PET-MAD, 2 runs (136 to 155 atoms): 141 to 176 s each on 16 vCPUs (AMD EPYC).", "r²SCAN+rVV10 relaxation in our DFT code, 2 runs (136 to 155 atoms): 2,244 to 2,463 s each on 60 vCPUs (AMD EPYC, Intel Xeon).", "r²SCAN+rVV10 single point in our DFT code, 2 runs (136 to 155 atoms): 408 to 517 s each on 60 vCPUs (AMD EPYC, Intel Xeon).", "r²SCAN+rVV10 single points on the whole and its two parts in our DFT code, 2 runs (136 to 155 atoms): 488 to 779 s each on 60 vCPUs (AMD EPYC, Intel Xeon)."]}